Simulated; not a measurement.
{"formula": "C11H18N6", "space_group": "P-1", "property": "electric field gradients and quadrupole couplings", "method": {"name": "r²SCAN+rVV10", "program": "dft", "known_error": "In our tests on 74 crystals, 83 quadrupole couplings of various elements lay typically 10% from the measured ones, and within 25% four times in five, though small ones can be far off."}, "notes": ["The gradients are for atoms at rest. Vzz is the tensor's principal value of largest size. A coupling is the size of eQVzz/h, for the isotope's tabulated quadrupole moment Q (Stone, IAEA, INDC(NDS)-0833, 2021). A site's number counts its element's sites in the structure's order.", "Our tests had no ²H, and no ¹⁴N in a molecule. Where water or a CH₃, NH₃ or NH₄ group turns, a measured coupling is an average, and can be far smaller.", "The remaining notes are on the crystal's structure and ground state.", "In a crystal of molecules, the gap in r²SCAN+rVV10 was typically 35 to 45% narrower than by G₀W₀ in our tests."], "caution": "Some of these results are doubtful; see the notes after them.", "structure": {"cell": {"a": 5.413, "b": 10.201, "c": 10.313, "alpha": 75.79, "beta": 82.88, "gamma": 84.04}, "sites": [["C", "2i", 0.0213, 0.3648, 0.1665], ["C", "2i", 0.0646, 0.8517, 0.8036], ["C", "2i", 0.1361, 0.0806, 0.8211], ["C", "2i", 0.1495, 0.2679, 0.2839], ["C", "2i", 0.2808, 0.7137, 0.9709], ["C", "2i", 0.291, 0.598, 0.3887], ["C", "2i", 0.3539, 0.8599, 0.9478], ["C", "2i", 0.3646, 0.8192, 0.4598], ["C", "2i", 0.4244, 0.0887, 0.6053], ["C", "2i", 0.4143, 0.2612, 0.7144], ["C", "2i", 0.4645, 0.5443, 0.2788], ["H", "2i", 0.0397, 0.8931, 0.2257], ["H", "2i", 0.0588, 0.5389, 0.8127], ["H", "2i", 0.0658, 0.2869, 0.3811], ["H", "2i", 0.1259, 0.1264, 0.907], ["H", "2i", 0.1499, 0.3849, 0.0734], ["H", "2i", 0.113, 0.6462, 0.3514], ["H", "2i", 0.142, 0.6881, 0.0589], ["H", "2i", 0.1859, 0.8675, 0.4249], ["H", "2i", 0.2521, 0.5193, 0.48], ["H", "2i", 0.27, 0.1029, 0.5421], ["H", "2i", 0.3491, 0.2804, 0.2764], ["H", "2i", 0.3474, 0.8929, 0.0413], ["H", "2i", 0.3603, 0.512, 0.2097], ["H", "2i", 0.3474, 0.7967, 0.5693], ["H", "2i", 0.4418, 0.6402, 0.9843], ["H", "2i", 0.4157, 0.5439, 0.6748], ["H", "2i", 0.4943, 0.9824, 0.6291], ["H", "2i", 0.4597, 0.1271, 0.1069], ["N", "2i", 0.1091, 0.1291, 0.2753], ["N", "2i", 0.1602, 0.9361, 0.8652], ["N", "2i", 0.1699, 0.7207, 0.8472], ["N", "2i", 0.346, 0.1334, 0.7294], ["N", "2i", 0.3845, 0.3423, 0.7942], ["N", "2i", 0.4458, 0.6989, 0.4086]], "relaxed_in": "r²SCAN+rVV10", "starting_structure": "a measured one from the Crystallography Open Database"}, "values": {"sites": {"C1": {"Vzz_1e21_V_per_m2": 2.84, "asymmetry": 0.29}, "C2": {"Vzz_1e21_V_per_m2": -2.12, "asymmetry": 0.97}, "C3": {"Vzz_1e21_V_per_m2": -3.01, "asymmetry": 0.83}, "C4": {"Vzz_1e21_V_per_m2": 2.18, "asymmetry": 0.45}, "C5": {"Vzz_1e21_V_per_m2": 2.59, "asymmetry": 0.42}, "C6": {"Vzz_1e21_V_per_m2": 2.72, "asymmetry": 0.24}, "C7": {"Vzz_1e21_V_per_m2": 3.17, "asymmetry": 0.36}, "C8": {"Vzz_1e21_V_per_m2": 2.66, "asymmetry": 0.42}, "C9": {"Vzz_1e21_V_per_m2": 3.01, "asymmetry": 0.38}, "C10": {"Vzz_1e21_V_per_m2": -2.13, "asymmetry": 0.94}, "C11": {"Vzz_1e21_V_per_m2": 2.18, "asymmetry": 0.41}, "H1": {"Vzz_1e21_V_per_m2": 2.58, "asymmetry": 0.06, "isotope": "2H", "quadrupole_coupling_size_MHz": 0.178, "highest_NQR_line_MHz": 0.136}, "H2": {"Vzz_1e21_V_per_m2": 2.65, "asymmetry": 0.05, "isotope": "2H", "quadrupole_coupling_size_MHz": 0.183, "highest_NQR_line_MHz": 0.14}, "H3": {"Vzz_1e21_V_per_m2": 2.66, "asymmetry": 0.04, "isotope": "2H", "quadrupole_coupling_size_MHz": 0.184, "highest_NQR_line_MHz": 0.14}, "H4": {"Vzz_1e21_V_per_m2": 2.63, "asymmetry": 0.04, "isotope": "2H", "quadrupole_coupling_size_MHz": 0.182, "highest_NQR_line_MHz": 0.138}, "H5": {"Vzz_1e21_V_per_m2": 2.56, "asymmetry": 0.05, "isotope": "2H", "quadrupole_coupling_size_MHz": 0.177, "highest_NQR_line_MHz": 0.135}, "H6": {"Vzz_1e21_V_per_m2": 2.57, "asymmetry": 0.05, "isotope": "2H", "quadrupole_coupling_size_MHz": 0.178, "highest_NQR_line_MHz": 0.136}, "H7": {"Vzz_1e21_V_per_m2": 2.56, "asymmetry": 0.03, "isotope": "2H", "quadrupole_coupling_size_MHz": 0.177, "highest_NQR_line_MHz": 0.134}, "H8": {"Vzz_1e21_V_per_m2": 2.6, "asymmetry": 0.05, "isotope": "2H", "quadrupole_coupling_size_MHz": 0.18, "highest_NQR_line_MHz": 0.137}, "H9": {"Vzz_1e21_V_per_m2": 2.73, "asymmetry": 0.05, "isotope": "2H", "quadrupole_coupling_size_MHz": 0.189, "highest_NQR_line_MHz": 0.144}, "H10": {"Vzz_1e21_V_per_m2": 2.6, "asymmetry": 0.06, "isotope": "2H", "quadrupole_coupling_size_MHz": 0.18, "highest_NQR_line_MHz": 0.138}, "H11": {"Vzz_1e21_V_per_m2": 2.7, "asymmetry": 0.04, "isotope": "2H", "quadrupole_coupling_size_MHz": 0.186, "highest_NQR_line_MHz": 0.141}, "H12": {"Vzz_1e21_V_per_m2": 2.73, "asymmetry": 0.04, "isotope": "2H", "quadrupole_coupling_size_MHz": 0.189, "highest_NQR_line_MHz": 0.143}, "H13": {"Vzz_1e21_V_per_m2": 2.8, "asymmetry": 0.04, "isotope": "2H", "quadrupole_coupling_size_MHz": 0.194, "highest_NQR_line_MHz": 0.147}, "H14": {"Vzz_1e21_V_per_m2": 2.72, "asymmetry": 0.04, "isotope": "2H", "quadrupole_coupling_size_MHz": 0.188, "highest_NQR_line_MHz": 0.143}, "H15": {"Vzz_1e21_V_per_m2": 2.79, "asymmetry": 0.02, "isotope": "2H", "quadrupole_coupling_size_MHz": 0.193, "highest_NQR_line_MHz": 0.145}, "H16": {"Vzz_1e21_V_per_m2": 2.68, "asymmetry": 0.04, "isotope": "2H", "quadrupole_coupling_size_MHz": 0.185, "highest_NQR_line_MHz": 0.141}, "H17": {"Vzz_1e21_V_per_m2": 2.73, "asymmetry": 0.07, "isotope": "2H", "quadrupole_coupling_size_MHz": 0.189, "highest_NQR_line_MHz": 0.145}, "H18": {"Vzz_1e21_V_per_m2": 2.52, "asymmetry": 0.04, "isotope": "2H", "quadrupole_coupling_size_MHz": 0.174, "highest_NQR_line_MHz": 0.132}, "N1": {"Vzz_1e21_V_per_m2": 6.4, "asymmetry": 0.55, "Vzz_axis": "at 46° to its shortest bond (to C)", "isotope": "14N", "quadrupole_coupling_size_MHz": 3.16, "highest_NQR_line_MHz": 2.81}, "N2": {"Vzz_1e21_V_per_m2": -10.8, "asymmetry": 0.04, "Vzz_axis": "at 86° to its shortest bond (to C)", "isotope": "14N", "quadrupole_coupling_size_MHz": 5.33, "highest_NQR_line_MHz": 4.05}, "N3": {"Vzz_1e21_V_per_m2": -9.75, "asymmetry": 0.08, "Vzz_axis": "at 73° to its shortest bond (to C)", "isotope": "14N", "quadrupole_coupling_size_MHz": 4.82, "highest_NQR_line_MHz": 3.72}, "N4": {"Vzz_1e21_V_per_m2": -10.5, "asymmetry": 0.03, "Vzz_axis": "at 82° to its shortest bond (to C)", "isotope": "14N", "quadrupole_coupling_size_MHz": 5.17, "highest_NQR_line_MHz": 3.91}, "N5": {"Vzz_1e21_V_per_m2": 6.36, "asymmetry": 0.49, "Vzz_axis": "at 47° to its shortest bond (to C)", "isotope": "14N", "quadrupole_coupling_size_MHz": 3.14, "highest_NQR_line_MHz": 2.75}, "N6": {"Vzz_1e21_V_per_m2": -10.1, "asymmetry": 0.1, "Vzz_axis": "at 74° to its shortest bond (to C)", "isotope": "14N", "quadrupole_coupling_size_MHz": 4.99, "highest_NQR_line_MHz": 3.87}}}, "ground_state": {"method": "r²SCAN+rVV10", "program": "dft", "energy_above_hull_meV_per_atom": 191, "magnetic_order": "none"}, "notes_on_the_results": {"notes": ["By Löwdin's projections, N2's p orbital along the axis of Vzz holds 1.66 electrons, and the two across it 1.16 each on average; N4's p orbital along the axis of Vzz holds 1.65 electrons, and the two across it 1.16 each on average; N6's p orbital along the axis of Vzz holds 1.65 electrons, and the two across it 1.15 each on average. These counts move charge from anions to cations, so they compare only between sites with like neighbours, and to about 0.03 electron. In our tests such counts followed large changes of a gradient, but not always those of about 10%.", "Where the asymmetry is near 1, Vzz's sign and axis say little.", "The remaining notes are on the crystal's structure and ground state.", "Its volume ends 6% smaller than in the measured structure from which it began. The calculation leaves out thermal and zero-point expansion."]}, "run_times": {"this_property": ["r²SCAN+rVV10 single point with electric field gradients (70 atoms, 80 k-points): 26 s on 16 vCPUs (AMD EPYC).", "r²SCAN+rVV10 single point (70 atoms, 80 k-points): 41 s on 16 vCPUs (AMD EPYC).", "Together these used 18 vCPU-minutes."]}}